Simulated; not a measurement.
{"formula": "Zr2N", "space_group": "R-3m", "property": "magnetic ground state among collinear orders", "method": {"name": "r²SCAN", "program": "dft", "known_error": "On metals with no moment on V to Ni or in an f shell in our tests, it told rightly whether a magnet has a net moment or is an antiferromagnet in 4 of 7, gave moments to 7 of 18 that have no magnetic order, and made weak magnets' moments several times too large. Its competing phases and elements may have used any of our builds. Put on one zero, their energies agreed within 0.13 meV per atom in nine of ten, but about one magnetic run in fifty ended in another state."}, "notes": ["The moments are spins alone, and a site's is that within a sphere whose radius is about 0.4 of its atom's shortest bond."], "caution": "Some of these results are doubtful; see the notes after them.", "values": {"magnetic_order": "antiferromagnetic", "kind_of_order_is_decided_in_this_method": true, "net_moment_μB_per_formula_unit": 0.0, "site_moments_μB": {"Zr": [0.12, -0.12]}, "list_of_orders": [{"order": "the ground state's order", "energy_meV_per_magnetic_atom": -7.6}, {"order": "no moments", "energy_meV_per_magnetic_atom": 0}]}, "structure": {"cell": {"a": 3.28, "c": 15.842}, "sites": [["Zr", "6c", 0, 0, 0.2549], ["N", "3a", 0, 0, 0]], "relaxed_in": "r²SCAN", "starting_structure": "a calculated one from the Alexandria database"}, "ground_state": {"method": "r²SCAN", "program": "dft", "energy_above_hull_meV_per_atom": 76}, "notes_on_the_results": {"notes": ["By their coarse meshes of k-points, the list's energies can be several meV off.", "The crystal lies 76 meV per atom above another structure of this formula, one from the Materials Project in space group P4_2/mnm.", "Spins are opposed in all of the Zr–Zr pairs at 3.12 Å and in none at 3.28 Å. The spins form (001) layers 2.5 to 2.8 Å apart, two up and two down. The pairs that N bridges at over 140° are Zr–N–Zr at 4.53 Å (180°), all opposed. Only some starts reach its moments, and DFT often gives such a metal moments that the real one lacks, so this one's may not be real.", "This is the lowest state found from eight collinear starts. The list's distances and energies, per Zr, are from rougher runs with fewer k-points, on the structure relaxed from parallel spins. With the two compared states relaxed and with the full k-points, this state lies 8.4 meV per Zr below the state without moments."]}}